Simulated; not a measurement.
{"formula": "LaIr2Sn2", "space_group": "P2_1/m", "property": "Mössbauer parameters", "of": {"nucleus": "119Sn"}, "method": {"name": "r²SCAN", "program": "dft", "known_error": "In our tests its isomer shifts missed 27 measured ones by 0.12 mm/s on average, and its splittings were typically a quarter off, and too large for tin(II)."}, "notes": ["The parameters are for atoms at rest. Velocities are for the γ ray of 23.87 keV. The splitting has the sign of eQVzz, for the excited level's tabulated quadrupole moment Q of −132 mb (Stone, IAEA, INDC(NDS)-0833, 2021). A site's number counts its element's sites in the structure's order.", "The isomer shift is against CaSnO₃ or SnO₂, from the density at the nucleus by a straight line that is fitted to the measured shifts of 27 sites. How well it ranks similar crystals hasn't been tested.", "Spin–orbit coupling is left out, which can move the gradients at and beside Ir and Sn. In our tests it moved some heavy elements' by next to nothing, and Bi's in Bi₂Se₃ by over half."], "caution": "The crystal's structure or ground state is in some doubt; see the notes after the results.", "structure": {"cell": {"a": 4.694, "b": 4.52, "c": 10.543, "beta": 95.29}, "sites": [["La", "2e", 0.2064, 0.25, 0.2529], ["Ir", "2e", 0.2815, 0.25, 0.6318], ["Ir", "2e", 0.851, 0.25, 0.0043], ["Sn", "2e", 0.3296, 0.25, 0.8803], ["Sn", "2e", 0.7544, 0.25, 0.5033]], "relaxed_in": "r²SCAN", "starting_structure": "a calculated one from the Alexandria database"}, "values": {"sites": {"Sn1": {"isomer_shift_mm_per_s": 1.59, "quadrupole_splitting_mm_per_s": 0.6, "Vzz_1e21_V_per_m2": -7.21, "asymmetry": 0.07, "Vzz_axis": "at 13° to its shortest bond (to Ir)"}, "Sn2": {"isomer_shift_mm_per_s": 1.59, "quadrupole_splitting_mm_per_s": 0.63, "Vzz_1e21_V_per_m2": -7.44, "asymmetry": 0.3, "Vzz_axis": "at 58° to its shortest bond (to Ir)"}}, "mean_isomer_shift_mm_per_s": 1.59}, "ground_state": {"method": "r²SCAN", "program": "dft", "energy_above_hull_meV_per_atom": 19, "magnetic_order": "none"}, "notes_on_the_results": {"notes": ["By Löwdin's projections, Sn1's valence shell holds 1.39 s and 2.77 p electrons, of which the p orbital along the axis of Vzz holds 0.96 electrons, and the two across it 0.91 each on average; Sn2's valence shell holds 1.35 s and 2.73 p electrons, of which the p orbital along the axis of Vzz holds 1.00 electrons, and the two across it 0.87 each on average. These counts move charge from anions to cations, so they compare only between sites with like neighbours, and to about 0.03 electron. In our tests an imbalance of under 0.2 electron followed the gradient poorly. In a few test crystals an s electron was worth about +3.6 mm/s of shift, and a p electron −0.4.", "The remaining notes are on the crystal's structure and ground state.", "The crystal lies 19 meV per atom above another structure of this formula, one built by analogy with a form of LaIr₂Ge₂, in space group P4/nmm."]}, "run_times": {"this_property": ["r²SCAN single point with electric field gradients, 2 runs (10 atoms): 28 s (864 k-points) and 44 s (1,872 k-points) on 16 vCPUs (AMD EPYC).", "r²SCAN single point (10 atoms, 432 k-points): 25 s on 16 vCPUs (AMD EPYC).", "Together these used 26 vCPU-minutes."]}}